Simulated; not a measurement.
{"formula": "CaGeO3", "space_group": "P-1", "property": "point defect", "of": {"defect": "F on O's site", "site": ["O", "2i", 0.2252, 0.6373, 0.538]}, "method": {"name": "HSE06 supercell at one k-point, with the atoms relaxed from where r²SCAN left them after a search in PBEsol, and corrected for its size, with r²SCAN's changes of energy in a larger supercell of 150 atoms", "program": "VASP 6.6.1, with our DFT code for the band gap and the permittivities, and pydefect 0.10.1 for the correction", "known_error": "Twenty donors' levels were 0.13 eV from measured ones on average, but the eight deeper than 0.1 eV were 0.3 off and the worst 1.2; those tests had no larger supercell and no relaxation in the hybrid."}, "notes": ["Only the nearest neighbours are listed, so longer bonds may be left out. An element's sites are numbered in the order in which the structure lists them.", "The remaining notes are on the crystal's structure and ground state.", "A real form can lie above another if it is made at high pressure or temperature. DFT can also misrank two forms, as r²SCAN puts rutile above anatase, and hcp Co above bcc.", "The gap in r²SCAN is typically 20 to 30% too narrow, by our tests."], "caution": "Some of these results are doubtful; see the notes after them.", "structure": {"cell": {"a": 7.301, "b": 7.543, "c": 8.135, "alpha": 103.48, "beta": 94.69, "gamma": 90.11}, "sites": [["Ca", "2i", 0.0305, 0.2536, 0.0124], ["Ca", "2i", 0.2586, 0.9268, 0.7078], ["Ca", "2i", 0.2613, 0.426, 0.7084], ["Ge", "2i", 0.2221, 0.5558, 0.3223], ["Ge", "2i", 0.2251, 0.1063, 0.3184], ["Ge", "2i", 0.4466, 0.7738, 0.0945], ["O", "2i", 0.026, 0.5735, 0.192], ["O", "2i", 0.0278, 0.0239, 0.1883], ["O", "2i", 0.2252, 0.6373, 0.538], ["O", "2i", 0.2304, 0.1267, 0.5321], ["O", "2i", 0.2594, 0.3197, 0.2707], ["O", "2i", 0.2892, 0.7257, 0.9194], ["O", "2i", 0.3165, 0.2292, 0.904], ["O", "2i", 0.4186, 0.6296, 0.2387], ["O", "2i", 0.421, 0.9969, 0.2261]], "relaxed_in": "r²SCAN", "starting_structure": "a measured one from the Crystallography Open Database"}, "values": {"host_band_gap_eV": 5.49, "stable_charges": [1, -1], "transition_levels": [{"charges": "+1/-1", "above_valence_band_eV": 3.68, "below_conduction_band_eV": 1.81}]}, "ground_state": {"method": "r²SCAN", "program": "our DFT code", "energy_above_hull_meV_per_atom": 12, "magnetic_order": "none"}, "notes_on_the_results": {"notes": ["Charges from +1 to −1 were calculated, in a supercell of 60 atoms whose images lie 9.7 Å apart. There, at one mean-value k-point, away from Γ, VASP relaxed 37 defect structures with PBEsol, and then, with r²SCAN, the best at each charge that the defect held. A relaxation stops, often at its first step in the second functional, once it is predicted to gain under 4 meV more in the first or 8 meV in the second, and that gain is counted. One that runs out of steps may have up to 50 meV left. The size correction (after Kumagai and Oba) uses a static permittivity of 7.3 to 8.2 by axis. Each of three sites of O had its own search through the charges. The numbers here are for the site O3, on which the defect costs least in r²SCAN, to within 0.05 eV, at a charge of −1. Of the nine sites that O has, only three were calculated.", "VASP then relaxed the perfect cell and three of the defect's structures in HSE06, on the same lattice. The perfect cell's atoms moved by up to 0.02 Å, which gained 0.04 eV, and the defect's structures were given the same moves beforehand. The valence-band top is the perfect cell's highest level, moved by r²SCAN's step from its k-point to the true top. The gap of 5.49 eV is HSE06's by our DFT code on r²SCAN's structure, plus the 0.07 eV by which relaxing widened it at the cell's k-point.", "With r²SCAN, VASP also relaxed the states that are stable or nearly so in a larger supercell, of 150 atoms whose images lie 12.3 Å apart, and corrected them likewise. That changed their energies by +0.01 eV at +1, +0.05 eV at 0 and +0.05 eV at −1. HSE06 wasn't run in that cell, and its energies at those charges are given the same changes.", "As the Fermi level rises through the gap, the defect's charge goes from +1 to −1. (+1/−1) lies 3.68 eV above the valence-band top and 1.81 eV below the conduction-band bottom. It takes more than one electron at once (negative U), and there the charge 0 lies 0.41 eV higher.", "Counting from the valence-band top, the study from r²SCAN's energies, in HSE06's gap of 5.42 eV on r²SCAN's structure, has (+1/−1) at 3.51 eV.", "At a charge of +1, it has 1 Ge at 1.81 Å and 1 Ca at 2.30 Å, where O had 1 Ge at 1.71 Å and 2 Ca at 2.30 to 2.35 Å (of which 1 Ca is now 2.92 Å away), and lies 0.4 Å off the site, and one O atom has moved 0.9 Å towards the defect's site. At a charge of −1, it has 2 Ca at 2.29 Å, 1 Ge at 2.71 Å and 2 O at 2.71 to 2.75 Å, where O had 1 Ge at 1.71 Å and 2 Ca at 2.30 to 2.35 Å, and lies 1.3 Å off the site, and one O atom has moved 0.9 Å towards the defect's site.", "The defect's own relaxation in HSE06 gained 0.01 eV at +1, 0.02 eV at 0 and 0.02 eV at −1.", "The following capture's numbers are only for information, and aren't settled, since one of its two states isn't counted as stable. At a charge of −1 the defect can capture a hole from the valence-band top, which frees 3.27 eV. The atoms then move, by 5.1 amu^½ Å in mass-weighted distance, and give 1.53 eV to phonons, so the emission peaks at 1.75 eV. Of that relaxation, 0.40 eV is the correction for the cell's size, mostly for the ions' polarisation beyond it. The motion and its forces are only those within the cell. By the forces that set off that motion, the phonons' mean energy is 54 meV, and so the Huang–Rhys factor is 28. That makes the band 0.68 eV wide at half its height in the cold, and 0.77 eV at 300 K. The two states' parabolas cross 0.50 eV up, which is the classical barrier to capture without light. Any error in HSE06's gap passes into these energies. This capture is at the level (0/−1), 3.27 eV above the valence-band top and 2.22 eV below the conduction-band bottom. That isn't among the levels above, since the state at a charge of 0 misses being stable by 0.41 eV where it comes nearest. In that state, with one unpaired electron and 64% of the atoms' spin on one Ge and one O, it has 1 Ge at 2.16 Å and 2 Ca at 2.31 to 2.37 Å, where O had 1 Ge at 1.71 Å and 2 Ca at 2.30 to 2.35 Å, and lies 0.7 Å off the site, and one O atom has moved 0.9 Å towards the defect's site.", "The levels on the other sites are only for information, and are from r²SCAN's energies in the first supercell, counted from HSE06's valence-band top. On O1 it costs 0.21 eV more in mid-gap, and has (+1/−1) at 3.72 eV. On O5 it costs 0.64 eV more in mid-gap, and has (+1/−1) at 3.50 eV.", "HSE06 often makes so wide a gap too narrow, by a few tenths of an eV or, in the widest, by over 2 eV, so levels may lie further from one edge or both than is given, and one just inside the true gap may be missed.", "The remaining notes are on the crystal's structure and ground state.", "The crystal lies 12 meV per atom above another structure of this formula, one from the Materials Project in space group I4_1/a."]}, "run_times": {"this_property": ["Our DFT code, r²SCAN single point (30 atoms, 24 k-points): 8 s on 16 vCPUs (AMD EPYC).", "Our DFT code, HSE06 single point with band energies (30 atoms, 18 k-points, bands at 6 k-points): 3.8 min on 16 vCPUs (AMD EPYC).", "Our DFT code, r²SCAN single point with band energies (30 atoms, 48 k-points, bands at 4 k-points): 12 s on 16 vCPUs (AMD EPYC).", "Our DFT code, r²SCAN DFPT Γ-point phonons, permittivity and Born charges with their ground state (30 atoms, 24 k-points, further k-points of its own for the field's response): 2.0 min on 16 vCPUs (AMD EPYC).", "pydefect, finite-size charge corrections, 38 runs: 1 to 4 s each on 4 vCPUs, summing to 71 s.", "Its runs, timed or not, include those on the perfect crystal, and the semilocal search for the defect's structures."]}}